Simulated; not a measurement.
{"formula": "Na2PbGeBr6", "space_group": "R3", "property": "band gap", "method": {"name": "HSE06, without phonons or spin–orbit coupling, but for the values that name the coupling", "program": "dft", "known_error": "In our tests on 56 compounds of Tl, Pb or Bi, HSE06 without spin–orbit coupling missed the measured gap by 0.5 eV on average, and was usually too wide."}, "notes": ["The change that spin–orbit coupling makes to the gap is from HSE06 made self-consistent with it.", "If this is a halide perovskite, its gap with the coupling is far too narrow: in our tests by 0.5 eV with germanium, and in static cubic cells by 1.1 to 2.1 with tin and 1.5 with lead.", "Coordinates of k are in the reciprocal axes of the conventional cell."], "values": {"band_gap_eV": 2.98, "gap_type": "indirect", "valence_top_at": "Γ", "conduction_bottom_at": "zone-boundary point k = (0, 0.5, 1)", "least_direct_gap_eV": 3.02, "least_direct_gap_at": "Γ", "band_gap_with_spin_orbit_eV": 2.32, "gap_type_with_spin_orbit": "indirect, but nearly direct", "least_direct_gap_with_spin_orbit_eV": 2.33}, "structure": {"cell": {"a": 7.317, "c": 19.854}, "sites": [["Na", "3a", 0, 0, 0], ["Na", "3a", 0, 0, 0.4928], ["Pb", "3a", 0, 0, 0.1905], ["Ge", "3a", 0, 0, 0.6848], ["Br", "9b", 0.01, 0.7073, 0.5975], ["Br", "9b", 0.0221, 0.341, 0.7599]], "relaxed_in": "r²SCAN+rVV10", "starting_structure": "a calculated one from the Alexandria database"}, "ground_state": {"method": "r²SCAN+rVV10", "program": "dft", "energy_above_hull_meV_per_atom": 35, "band_gap_eV": 2.58, "band_gap_with_spin_orbit_eV": 1.93, "magnetic_order": "none"}, "run_times": {"this_property": ["HSE06 single point with band energies, 2 runs (10 atoms): 15 s (16 k-points, bands at 1 k-point) and 57 s (50 k-points, bands at 2 k-points) on 16 vCPUs (Intel Xeon).", "HSE06+SOC single point with band energies (10 atoms, 16 k-points, bands at 1 k-point): 95 s on 16 vCPUs (Intel Xeon).", "Together these used 45 vCPU-minutes."]}}